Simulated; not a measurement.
{"formula": "Ce3TiSb5", "space_group": "P6_3/mcm", "property": "magnetic moments under pressure", "method": {"name": "r²SCAN+rVV10, from cells of slightly less and more volume with the shape and atoms relaxed, at 0 K", "program": "dft", "known_error": "In our tests of r²SCAN on three strongly magnetic metals, the net moment's fall with pressure was within 12% of the measured one in two of them, but three times too small in YFe₂, and in 29 crystals whose d ln m/d ln V was 1 or more, another meta-GGA found no magnetic order in half, and typically differed by a factor of two in the rest."}, "notes": ["The values leave out spin–orbit coupling.", "The remaining notes are on the crystal's structure and ground state.", "r²SCAN leaves the 4f electron of trivalent Ce at the Fermi level, which can make an insulator a metal. A partly filled 4f shell has several states in r²SCAN, and a calculation can end in one that is up to 0.1 eV per atom above the lowest.", "r²SCAN+rVV10 can give a metal moments that are too large, or that the real one lacks, and can choose the wrong order."], "caution": "The crystal's structure or ground state is in some doubt; see the notes after the results.", "structure": {"cell": {"a": 9.429, "c": 6.217}, "sites": [["Ce", "6g", 0.3833, 0, 0.25], ["Ti", "2b", 0, 0, 0], ["Sb", "4d", "1/3", "2/3", 0], ["Sb", "6g", 0.7479, 0, 0.25]], "relaxed_in": "r²SCAN+rVV10", "starting_structure": "a measured one from the Crystallography Open Database"}, "values": {"log_moment_slope_with_log_volume": 0.95, "hydrostatic_bulk_modulus_GPa": 64.3}, "ground_state": {"method": "r²SCAN+rVV10", "program": "dft", "energy_above_hull_meV_per_atom": 0, "magnetic_order": "ferromagnetic", "kind_of_order_is_decided_in_this_method": false}, "notes_on_the_results": {"notes": ["With 2% less and more volume (steps of 0.02 in ln V), and the shape and atoms relaxed, in the same magnetic order, the pressure changes by +1.34 and −1.23 GPa, which is a bulk modulus of 64.3 GPa. Each 1% of volume changes a by 0.33% and c by 0.34%.", "The integral of the spin density's size, which is 0.38 μB per atom, changes by −2.09% when squeezed and by +1.70% when stretched, so d ln m/d ln V is 0.95. The net moment changes by −0.058 and +0.041 μB per formula unit.", "The remaining notes are on the crystal's structure and ground state.", "The magnetic order is undecided, since the lowest states are too close to rank with confidence."]}, "run_times": {"this_property": ["r²SCAN+rVV10 relaxation in a fixed cell, 7 runs (18 atoms, 216 k-points, spin-polarised): from 4.1 min to 5.6 min (both of those: 3 steps) on 16 vCPUs (Intel Xeon), summing to 35 min."]}}